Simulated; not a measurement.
{"material": "amorphous Al₇₄P₁₆Si₁₀ oxide", "family": "silicate glasses and oxynitrides", "design": {"base": "Al", "second": "Si", "second_percent": 10, "third": "P", "third_percent": 16, "fourth": null, "fourth_percent": 0, "nitrogen": 0}, "nominal_atomic_percent": {"Al": 27.31, "O": 63.1, "P": 5.9, "Si": 3.69}, "method": "One cell of this glass, which learned potentials quenched from the melt and DFT then relaxed. One cell's values scatter about the glass's. Springs kept the hot anions from pairing. So fast a quench leaves more disorder than a real glass has, and the composition may really crystallise or unmix. VASP then calculated the cells in r²SCAN+rVV10 at one k-point, without spin. A cell counts as relaxed if no force is over 0.15 eV/Å. A learned potential proposes how the ions follow a strain or a field, and directions in which it slides are pinned. That can leave one cell's modulus a fifth too high. The moduli are Voigt's averages, an upper bound. Neighbours are counted within 1.32 times the cation's usual distance to its three nearest anions, and their means are over the cations. The mean bond length averages each kind of bond's median. The formation energy is from the elements' crystals and molecules, whose runs had their own cutoff and k-meshes, with no correction. The electrons' responses are plain r²SCAN's. The spectrum is of independent electrons on a finer mesh, with the empty bands raised by HSE06's shift. Tauc's line is fitted where α is 30,000 to 200,000 per cm, and no gap is given where it ends well below the cells' lowest transitions. The index is at 633 nm, from ε∞ in a finite field, with that spectrum's dispersion.", "check_against_measurements": {"summary": "Against measurements on dense films and bulk glasses of oxides and oxynitrides, this method's mean error, and its root-mean-square error in a change, were: density 1% low and 5% (45 cases); Young's modulus 18% low and 21% (29 cases); index 1% high and 3% (34 cases); dielectric constant κ 3% low and 37% (76 cases); Tauc gap 13% low and 23% (31 cases, and 1 with no value). Over amorphous materials of all sorts, they were 1% high and 2% for 50 bond lengths, and 1% high and 13% for 53 coordination numbers. No formation energy or thermal conductivity was compared.", "properties": {"density": {"bar": "met", "least_change_taken_as_resolved": "12%"}, "Young's modulus": {"bar": "missed, with an error in a change of 21% (23% among films), against a bar of 11% and 64% for predicting no change", "least_change_taken_as_resolved": "26%"}, "refractive index": {"bar": "missed, with an error in a change of 4.1% among films, against a bar of 3.5% and 19% for predicting no change", "least_change_taken_as_resolved": "7%"}, "dielectric constant κ": {"bar": "missed, with an error in a change of 37% (45% among films), against a bar of 15% and 90% for predicting no change", "least_change_taken_as_resolved": "57%"}, "Tauc gap": {"bar": "missed, with an error in a change of 23%, against a bar of 9% and 39% for predicting no change", "least_change_taken_as_resolved": "26%"}, "mean bond length": {"bar": "missed, with an error in a change of 2.7% among films, against a bar of 2% and 22% for predicting no change", "least_change_taken_as_resolved": "4%"}, "mean coordination number": {"bar": "missed, with an error in a change of 13% (15% among films), against a bar of 10% and 69% for predicting no change", "least_change_taken_as_resolved": "17%"}}}, "atoms_in_the_cell": {"Al": 28, "O": 65, "P": 6, "Si": 4}, "density_g_per_cm3": 2.924, "youngs_modulus_gpa": 127.848, "mean_coordination": 4.368, "mean_bond_length_angstrom": 1.748, "formation_energy_ev_per_atom": -3.041, "bulk_modulus_gpa": 96.754, "shear_modulus_gpa": 49.949, "failures": [], "structure_from_the_learned_potential": {"cubic_cell_side_angstrom": 10.581, "positions_angstrom": {"Al": [[9.015, 4.33, 1.63], [9.526, 5.364, 5.575], [1.195, 9.697, 8.406], [1.846, 6.117, 5.233], [9.535, 4.311, 9.525], [4.312, 5.937, 0.205], [5.049, 4.698, 7.917], [3.695, 1.674, 8.234], [9.078, 9.945, 3.236], [1.12, 5.829, 0.209], [2.666, 9.075, 6.016], [2.418, 8.471, 0.592], [0.446, 1.619, 2.028], [0.505, 8.817, 1.996], [8.254, 2.219, 3.007], [6.368, 0.02, 3.402], [4.046, 7.807, 8.713], [5.632, 3.25, 2.409], [5.042, 1.235, 0.824], [10.469, 8.577, 5.684], [5.963, 7.877, 2.038], [0.411, 1.919, 8.219], [3.457, 9.988, 2.961], [1.411, 3.417, 4.218], [7.582, 8.782, 5.853], [8.736, 10.398, 7.965], [1.013, 0.511, 5.047], [2.554, 0.779, 10.476]], "O": [[7.759, 9.628, 9.258], [7.391, 3.646, 2.506], [3.636, 7.565, 10.457], [1.83, 9.763, 10.178], [3.484, 0.324, 1.428], [2.045, 1.096, 8.591], [1.873, 3.902, 2.627], [5.181, 9.303, 2.822], [8.595, 2.086, 4.716], [6.41, 2.458, 0.274], [1.208, 6.057, 9.033], [0.086, 8.184, 8.522], [10.327, 0.218, 8.568], [2.259, 8.844, 2.31], [4.832, 4.3, 3.493], [8.04, 4.331, 0.013], [4.483, 0.674, 7.107], [10.569, 1.722, 6.25], [2.935, 6.145, 3.89], [4.699, 6.568, 1.999], [9.069, 9.147, 6.68], [6.023, 10.434, 0.275], [5.664, 1.473, 2.558], [3.844, 3.388, 7.749], [7.284, 7.144, 2.838], [7.758, 5.344, 4.975], [5.511, 0.527, 4.882], [0.909, 1.765, 3.746], [5.474, 6.557, 4.526], [9.729, 2.707, 9.106], [1.252, 3.487, 7.864], [9.41, 7.215, 4.757], [9.141, 3.776, 6.459], [6.604, 9.935, 6.771], [9.327, 5.971, 8.889], [9.662, 2.71, 2.063], [1.171, 9.976, 6.537], [10.556, 10.51, 1.9], [6.931, 7.234, 6.355], [8.281, 1.402, 7.104], [5.397, 8.9, 8.917], [2.757, 8.618, 7.848], [2.721, 4.941, 0.451], [4.126, 2.945, 1.362], [0.541, 4.882, 4.829], [4.545, 6.06, 8.883], [5.677, 4.814, 0.451], [5.765, 5.008, 6.4], [10.379, 9.892, 4.432], [2.637, 10.317, 4.528], [7.964, 0.559, 2.61], [1.518, 7.827, 5.373], [10.423, 4.698, 0.45], [9.485, 8.333, 2.475], [10.48, 6.378, 6.811], [9.429, 5.643, 2.669], [4.116, 1.402, 9.866], [1.676, 2.176, 0.753], [0.949, 7.463, 0.828], [4.466, 9.051, 5.92], [6.374, 3.911, 8.785], [7.604, 9.429, 4.229], [2.458, 2.998, 5.54], [6.563, 8.076, 0.372], [2.717, 5.429, 6.595]], "P": [[6.512, 6.009, 5.546], [10.569, 6.686, 8.327], [6.593, 3.832, 10.281], [9.089, 2.278, 6.152], [6.45, 9.284, 9.974], [5.262, 10.348, 6.172]], "Si": [[4.417, 5.821, 3.484], [2.439, 3.875, 6.898], [2.629, 3.479, 1.316], [8.813, 7.0, 3.202]]}}, "structure_relaxed_by_dft": {"cubic_cell_side_angstrom": 10.594, "positions_angstrom": {"Al": [[9.024, 4.329, 1.645], [9.541, 5.363, 5.576], [1.2, 9.711, 8.416], [1.845, 6.123, 5.24], [9.537, 4.326, 9.554], [4.314, 5.944, 0.206], [5.068, 4.7, 7.931], [3.701, 1.678, 8.24], [9.093, 9.957, 3.244], [1.122, 5.828, 0.205], [2.665, 9.087, 6.032], [2.43, 8.486, 0.591], [0.442, 1.618, 2.029], [0.491, 8.828, 1.956], [8.258, 2.206, 3.005], [6.371, 0.014, 3.409], [4.054, 7.813, 8.726], [5.64, 3.242, 2.419], [5.041, 1.243, 0.821], [10.481, 8.6, 5.698], [5.972, 7.889, 2.042], [0.417, 1.923, 8.23], [3.451, 9.999, 2.959], [1.417, 3.416, 4.223], [7.591, 8.801, 5.864], [8.749, 10.415, 7.98], [1.011, 0.511, 5.049], [2.554, 0.784, 10.484]], "O": [[7.767, 9.651, 9.267], [7.399, 3.64, 2.514], [3.651, 7.58, 10.475], [1.827, 9.777, 10.196], [3.486, 0.323, 1.424], [2.048, 1.083, 8.598], [1.888, 3.908, 2.639], [5.181, 9.313, 2.822], [8.622, 2.059, 4.709], [6.403, 2.479, 0.295], [1.202, 6.049, 9.043], [0.102, 8.182, 8.501], [10.343, 0.22, 8.577], [2.243, 8.864, 2.306], [4.838, 4.308, 3.489], [8.049, 4.328, 0.029], [4.494, 0.674, 7.118], [10.59, 1.722, 6.254], [2.939, 6.163, 3.9], [4.706, 6.582, 2.002], [9.077, 9.163, 6.695], [6.016, 10.466, 0.242], [5.671, 1.466, 2.559], [3.867, 3.393, 7.75], [7.297, 7.159, 2.84], [7.767, 5.364, 4.984], [5.516, 0.523, 4.889], [0.909, 1.767, 3.747], [5.484, 6.559, 4.533], [9.744, 2.735, 9.09], [1.282, 3.47, 7.866], [9.427, 7.227, 4.772], [9.144, 3.766, 6.434], [6.602, 9.946, 6.775], [9.336, 5.992, 8.923], [9.672, 2.708, 2.068], [1.171, 9.992, 6.544], [10.559, 10.523, 1.906], [6.937, 7.254, 6.353], [8.303, 1.394, 7.101], [5.412, 8.898, 8.932], [2.767, 8.645, 7.87], [2.724, 4.947, 0.455], [4.135, 2.949, 1.368], [0.547, 4.881, 4.832], [4.547, 6.063, 8.896], [5.685, 4.839, 0.449], [5.782, 5.029, 6.419], [10.377, 9.918, 4.454], [2.634, 10.33, 4.53], [7.969, 0.544, 2.605], [1.511, 7.83, 5.41], [10.432, 4.706, 0.461], [9.508, 8.34, 2.491], [10.48, 6.347, 6.831], [9.431, 5.638, 2.695], [4.11, 1.427, 9.879], [1.676, 2.18, 0.759], [0.957, 7.468, 0.815], [4.46, 9.069, 5.929], [6.386, 3.922, 8.814], [7.612, 9.442, 4.239], [2.48, 3.01, 5.534], [6.585, 8.116, 0.383], [2.718, 5.441, 6.603]], "P": [[6.522, 6.023, 5.556], [10.582, 6.684, 8.334], [6.597, 3.846, 10.31], [9.107, 2.267, 6.145], [6.459, 9.306, 9.982], [5.262, 10.362, 6.179]], "Si": [[4.421, 5.831, 3.485], [2.464, 3.881, 6.901], [2.635, 3.483, 1.322], [8.826, 7.007, 3.218]]}}, "run_times": ["melt and quench on the learned potential PET-MAD-S 1.6 (with VASP's single points, to correct its pressure), 6 runs (100 to 103 atoms): 5,012 to 8,479 s each on 4 vCPUs (AMD EPYC).", "r²SCAN+rVV10 relaxation in VASP, 6 runs (100 to 103 atoms): 224 to 359 s each on 16 vCPUs (AMD EPYC, Intel Xeon).", "r²SCAN response to a field in VASP, 4 runs (100 to 103 atoms): 802 to 1,110 s each on 16 vCPUs (AMD EPYC).", "r²SCAN+rVV10 force constants in VASP, 4 runs (100 to 103 atoms): 434 to 740 s each on 16 vCPUs (AMD EPYC, Intel Xeon).", "r²SCAN+rVV10 elastic constants in VASP, 6 runs (100 to 103 atoms): 522 to 833 s each on 16 vCPUs (AMD EPYC, Intel Xeon).", "HSE06 levels in VASP, 4 runs (100 to 103 atoms): 85 to 148 s each on 16 vCPUs (AMD EPYC, Intel Xeon).", "r²SCAN optical spectrum in VASP, 4 runs (100 to 103 atoms): 532 to 639 s each on 16 vCPUs (AMD EPYC, Intel Xeon)."]}